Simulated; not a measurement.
{"material": "amorphous SiO₂/largely crystalline HfO₂ with an oxide layer of 50% B and 50% P", "family": "dipole layers between amorphous silica and largely crystalline hafnia", "design": {"dopant": "P", "codopant": "B", "share": 50}, "added_cations_1e14_per_cm2": {"B": 3.63, "P": 3.63}, "method": "Learned potentials made this structure. NEP89 quenched the two films, and PET-MAD relaxed them, and then, with every mass set to 25 u, melted the middle of the stack at 5000 K, held it at 3200 K for 4.5 ps, cooled it to 1400 K in 9 ps and then to 100 K, and relaxed it. r²SCAN at 500 eV (PAW, Γ point, dipole correction) then relaxed it for up to 12 steps, towards 0.12 eV/Å. Atoms tagged 0 stayed where the potentials put them, and those tagged 2 moved as one body. The undoped stacks' and crystalline oxides' values were calculated beforehand in the DFT code, with the same PAW files. A threshold shift is the vacuum step of a blank, which is the same stack with a layer of HfO₂, less this stack's. In trials with P alone, no chain of bonds joined the silica to the hafnia in 3 of 16 cells. The shift of such a cell is that of two separate faces with the oxide between them, and not of a bonded gate stack.", "check_against_measurements": "This method missed its check: for six elements, differences between mean shifts were 0.32 V off, where 0.25 was allowed and predicting no change gives 0.44. That supports a large change's direction, and not its size. The other quantities are unchecked. No measured shift was compared for B. No measured shift was compared for P.", "limits": "There is no silicon channel, gate metal or fixed charge, and the layer was put at the interface by hand. The potentials have no explicit long-range electrostatics. PET-MAD's energies favour large dipoles more than r²SCAN's do, so it probably exaggerates differences between layers. The slab's free faces can set its gap. The melt's height is fixed by an assumed volume for each oxide, which the added thickness mostly repeats.", "note": "This is one small glass. Its step scatters from glass to glass by 0.6 to 1.2 V, depending on the layer, so only the mean of many is a prediction. A state's shares are as the DFT code divides it among the atoms, and another division would give other shares.", "zero_of_the_shifts": "The blank only adds HfO₂ to HfO₂, which should shift nothing, yet its vacuum step lies 0.26 ± 0.05 V from that of the stack with no layer, for an unknown cause. So the zero of these shifts is unsure by about that much, and those from the blank were mostly more negative than the measured ones.", "threshold_shift_of_all_cells_V": {"mean": -0.343, "standard_error": 0.113, "cells": 126, "mean_from_the_stack_with_no_layer": -0.078}, "r2SCAN": {"vacuum_step_hafnia_less_silica_eV": -2.171, "slab_gap_eV": 3.678, "highest_filled_state_shares": {"Si": 0.0, "O": 0.94, "Hf": 0.02, "P": 0.04, "B": 0.0}, "lowest_empty_state_shares": {"Si": 0.0, "O": 0.4, "Hf": 0.59, "P": 0.0, "B": 0.0}, "threshold_shift_V": 0.555, "largest_force_left_eV_per_angstrom": 3.03, "dopants": {"B": {"effective_coordination_number": 2.91, "oxygen_bond_angstrom": 1.366, "share_of_its_oxygens_on_Si": 0.08, "share_of_its_oxygens_on_Hf": 0.75}, "P": {"effective_coordination_number": 3.88, "oxygen_bond_angstrom": 1.526, "share_of_its_oxygens_on_Si": 0.13, "share_of_its_oxygens_on_Hf": 0.53}}, "Si_O_Si_bridges": 46, "oxygens_on_one_Si": 4, "O_O_bonds": 0}, "structure_from_the_learned_potentials": {"cell_angstrom": [10.5, 10.5, 29.0], "elements": "Si O Si O O O O O O Si O O O O Si Si O Si O Si O O O O Si O Si Si O O Si O O Si Si Si O O O Si O Si O O O Si Si Si Si O O O O O O O O O O O Si Si O O Si O O Si O O O O Hf O O O O O O O O O O O Hf Hf Hf O Hf O O O O O Hf Hf O O Hf O Hf O O O Hf O O O O Hf Hf O O Hf O O O O Hf Hf O O Hf Hf O O Hf O O Hf O O O Hf Hf O O O Hf O Hf O Hf O P B O O O P P O O P O O O B O B O O O B O O O O", "tags": "111010101100101011100001100001100000100110101101111001101110001000011100111121222112111212221112212122221211222122212111211211122111122112212222111111111111111111111111", "positions_angstrom": [[4.616, 9.822, 11.301], [0.414, 1.212, 10.43], [2.037, 8.572, 12.713], [9.895, 1.526, 5.937], [7.862, 2.763, 12.246], [2.95, 8.216, 5.215], [3.483, 9.153, 12.26], [3.954, 6.67, 8.64], [5.404, 3.198, 12.878], [9.971, 10.451, 13.159], [7.539, 0.433, 5.168], [5.524, 9.154, 5.14], [1.509, 7.46, 11.645], [8.316, 4.594, 7.58], [7.57, 9.523, 11.256], [4.426, 3.384, 8.463], [2.28, 2.459, 12.077], [7.228, 4.574, 8.772], [2.333, 2.604, 9.685], [0.412, 2.685, 6.48], [1.203, 8.597, 7.126], [1.874, 0.763, 8.104], [1.94, 2.366, 6.064], [7.034, 5.989, 9.56], [7.343, 6.386, 11.112], [10.326, 4.081, 5.915], [7.068, 9.426, 5.61], [8.041, 10.284, 8.21], [0.317, 2.795, 8.109], [4.908, 8.904, 9.974], [0.666, 2.202, 11.767], [9.375, 7.399, 7.16], [2.1, 6.208, 6.709], [9.219, 7.242, 5.543], [4.06, 9.236, 5.87], [2.875, 1.327, 6.914], [10.462, 1.48, 13.02], [3.12, 4.274, 8.134], [8.546, 5.795, 5.218], [8.668, 3.804, 11.278], [6.121, 9.914, 11.9], [1.636, 7.568, 5.936], [7.767, 7.926, 11.169], [5.764, 4.244, 8.109], [7.925, 3.561, 9.847], [3.402, 2.27, 10.851], [8.265, 1.59, 6.046], [3.938, 8.278, 8.857], [1.359, 7.517, 10.047], [4.591, 3.147, 10.111], [7.668, 10.155, 9.754], [0.289, 7.352, 5.01], [3.415, 0.221, 5.871], [10.26, 3.502, 11.386], [2.465, 8.574, 9.484], [9.588, 9.929, 7.874], [8.526, 5.384, 11.625], [4.021, 0.782, 10.947], [8.789, 10.095, 12.131], [7.849, 1.303, 7.624], [10.303, 8.498, 7.924], [2.657, 5.803, 8.184], [1.551, 6.063, 9.345], [7.112, 9.356, 7.242], [8.732, 4.411, 6.037], [4.313, 8.902, 7.421], [8.168, 8.371, 5.009], [1.11, 1.786, 9.085], [0.822, 9.608, 12.878], [10.448, 8.084, 9.487], [4.19, 2.051, 7.56], [7.878, 3.098, 5.544], [4.165, 9.846, 18.688], [3.821, 6.09, 13.944], [0.705, 6.002, 20.338], [7.431, 8.777, 14.773], [0.778, 4.276, 23.99], [2.555, 0.676, 18.353], [4.279, 4.276, 23.99], [0.779, 9.525, 23.991], [9.531, 1.867, 21.981], [4.516, 0.658, 20.188], [4.324, 8.476, 20.125], [7.779, 9.524, 23.99], [6.304, 7.963, 16.206], [4.109, 4.623, 18.624], [6.033, 7.369, 19.701], [4.28, 9.525, 23.991], [2.558, 7.3, 19.922], [6.03, 9.842, 22.171], [6.028, 1.869, 21.981], [9.53, 9.842, 22.17], [7.728, 8.275, 20.019], [9.829, 3.338, 18.029], [0.818, 4.701, 18.778], [2.528, 8.374, 23.561], [4.276, 7.084, 23.928], [2.391, 3.45, 18.29], [9.53, 3.125, 23.563], [0.851, 8.531, 20.247], [4.28, 5.71, 22.46], [7.781, 4.275, 23.991], [7.782, 7.083, 23.931], [4.281, 1.835, 23.938], [9.541, 7.54, 19.745], [2.529, 4.594, 22.172], [5.745, 8.889, 17.955], [5.44, 6.285, 17.847], [9.53, 4.589, 22.168], [6.03, 3.124, 23.564], [9.53, 8.374, 23.562], [7.774, 0.909, 20.414], [0.779, 7.083, 23.935], [4.281, 0.463, 22.465], [2.524, 7.12, 21.977], [4.344, 5.953, 20.299], [0.78, 1.834, 23.937], [4.212, 3.1, 20.006], [5.531, 5.087, 13.65], [0.891, 9.801, 18.709], [2.531, 1.872, 21.983], [2.539, 8.67, 18.331], [9.473, 2.032, 19.909], [2.529, 3.126, 23.566], [0.641, 0.718, 20.196], [7.907, 7.093, 17.145], [2.456, 2.101, 19.799], [6.031, 4.592, 22.173], [6.03, 7.118, 21.979], [6.111, 2.101, 19.942], [7.519, 5.758, 20.143], [0.703, 3.248, 20.174], [8.0, 3.418, 20.197], [7.781, 0.46, 22.464], [0.779, 5.712, 22.461], [9.872, 8.764, 18.203], [4.806, 4.301, 16.742], [7.78, 1.833, 23.933], [0.781, 0.462, 22.464], [4.455, 8.125, 15.343], [7.782, 5.709, 22.461], [9.533, 7.117, 21.979], [6.029, 8.375, 23.561], [2.531, 9.846, 22.174], [7.876, 1.067, 17.307], [7.266, 4.481, 19.748], [9.393, 10.227, 14.676], [8.413, 4.835, 16.632], [6.561, 1.253, 18.069], [9.254, 3.506, 16.567], [6.817, 2.692, 13.438], [8.097, 2.392, 16.493], [6.838, 1.368, 14.071], [3.29, 7.117, 14.992], [6.206, 4.042, 19.03], [7.682, 10.387, 16.362], [2.695, 6.496, 16.179], [8.685, 6.033, 17.3], [9.125, 0.87, 18.168], [8.19, 9.821, 15.133], [9.712, 6.025, 18.24], [2.466, 5.877, 18.567], [7.14, 3.961, 14.293], [5.453, 5.464, 16.681], [10.247, 3.427, 15.512], [2.218, 7.957, 14.199], [6.111, 6.131, 12.135], [6.012, 6.003, 15.546]]}, "structure_after_r2SCAN": {"cell_angstrom": [10.5, 10.5, 29.0], "elements": "Si O Si O O O O O O Si O O O O Si Si O Si O Si O O O O Si O Si Si O O Si O O Si Si Si O O O Si O Si O O O Si Si Si Si O O O O O O O O O O O Si Si O O Si O O Si O O O O Hf O O O O O O O O O O O Hf Hf Hf O Hf O O O O O Hf Hf O O Hf O Hf O O O Hf O O O O Hf Hf O O Hf O O O O Hf Hf O O Hf Hf O O Hf O O Hf O O O Hf Hf O O O Hf O Hf O Hf O P B O O O P P O O P O O O B O B O O O B O O O O", "tags": "111010101100101011100001100001100000100110101101111001101110001000011100111121222112111212221112212122221211222122212111211211122111122112212222111111111111111111111111", "positions_angstrom": [[4.655, 9.821, 11.293], [0.418, 1.218, 10.425], [2.108, 8.542, 12.721], [9.895, 1.526, 5.937], [7.885, 2.785, 12.285], [2.95, 8.216, 5.215], [3.547, 9.133, 12.263], [3.954, 6.67, 8.64], [5.494, 3.221, 13.095], [10.033, 10.428, 13.12], [7.539, 0.433, 5.168], [5.524, 9.154, 5.14], [1.554, 7.45, 11.646], [8.316, 4.594, 7.58], [7.596, 9.515, 11.254], [4.426, 3.384, 8.463], [2.295, 2.462, 12.059], [7.226, 4.573, 8.776], [2.34, 2.592, 9.67], [0.412, 2.685, 6.48], [1.203, 8.597, 7.126], [1.874, 0.763, 8.104], [1.94, 2.366, 6.064], [7.009, 5.971, 9.599], [7.313, 6.373, 11.152], [10.326, 4.081, 5.915], [7.068, 9.426, 5.61], [8.041, 10.284, 8.21], [0.317, 2.795, 8.109], [4.937, 8.898, 9.97], [0.679, 2.207, 11.751], [9.375, 7.399, 7.16], [2.1, 6.208, 6.709], [9.219, 7.242, 5.543], [4.06, 9.236, 5.87], [2.875, 1.327, 6.914], [10.513, 1.467, 13.009], [3.12, 4.274, 8.134], [8.546, 5.795, 5.218], [8.671, 3.812, 11.283], [6.156, 9.939, 11.907], [1.636, 7.568, 5.936], [7.747, 7.913, 11.21], [5.764, 4.244, 8.109], [7.925, 3.562, 9.859], [3.406, 2.254, 10.831], [8.265, 1.59, 6.046], [3.952, 8.276, 8.856], [1.375, 7.529, 10.047], [4.594, 3.147, 10.118], [7.668, 10.134, 9.751], [0.289, 7.352, 5.01], [3.415, 0.221, 5.871], [10.266, 3.509, 11.399], [2.485, 8.582, 9.49], [9.588, 9.929, 7.874], [8.509, 5.381, 11.656], [4.03, 0.771, 10.941], [8.859, 10.081, 12.076], [7.849, 1.303, 7.624], [10.303, 8.498, 7.924], [2.657, 5.803, 8.184], [1.556, 6.073, 9.347], [7.112, 9.356, 7.242], [8.732, 4.411, 6.037], [4.313, 8.902, 7.421], [8.168, 8.371, 5.009], [1.109, 1.784, 9.075], [0.899, 9.59, 12.902], [10.462, 8.096, 9.491], [4.19, 2.051, 7.56], [7.878, 3.098, 5.544], [4.371, 10.092, 18.789], [3.858, 5.964, 14.302], [0.999, 6.272, 20.306], [7.284, 9.244, 14.98], [1.085, 4.558, 24.078], [2.81, 0.968, 18.488], [4.586, 4.558, 24.078], [1.086, 9.807, 24.078], [9.838, 2.148, 22.068], [4.892, 0.896, 20.24], [4.563, 8.724, 20.218], [8.086, 9.806, 24.077], [6.336, 8.142, 16.292], [4.468, 4.869, 18.75], [6.293, 7.625, 19.837], [4.587, 9.806, 24.078], [2.771, 7.577, 19.996], [6.337, 10.124, 22.258], [6.335, 2.151, 22.068], [9.837, 10.123, 22.257], [7.975, 8.527, 20.102], [9.631, 3.875, 18.449], [1.192, 5.027, 18.57], [2.835, 8.656, 23.649], [4.583, 7.366, 24.016], [2.774, 3.737, 18.327], [9.837, 3.407, 23.65], [1.082, 8.83, 20.36], [4.587, 5.991, 22.548], [8.088, 4.557, 24.078], [8.089, 7.365, 24.018], [4.588, 2.117, 24.025], [9.815, 7.802, 19.813], [2.836, 4.876, 22.26], [5.916, 9.172, 17.983], [5.795, 6.493, 17.901], [9.837, 4.871, 22.256], [6.337, 3.406, 23.651], [9.837, 8.656, 23.649], [8.115, 1.147, 20.488], [1.086, 7.365, 24.022], [4.588, 0.744, 22.552], [2.831, 7.402, 22.064], [4.681, 6.203, 20.405], [1.087, 2.116, 24.024], [4.523, 3.342, 20.115], [5.611, 5.143, 13.804], [1.093, 10.139, 18.839], [2.838, 2.154, 22.07], [2.73, 8.954, 18.441], [9.751, 2.393, 20.042], [2.836, 3.408, 23.653], [0.932, 1.042, 20.354], [8.125, 7.488, 17.058], [2.724, 2.42, 19.869], [6.338, 4.874, 22.26], [6.337, 7.399, 22.066], [6.448, 2.344, 20.028], [7.852, 6.021, 20.266], [1.01, 3.568, 20.072], [8.188, 3.667, 20.56], [8.088, 0.741, 22.551], [1.086, 5.993, 22.548], [10.059, 9.116, 18.359], [5.177, 4.455, 16.87], [8.086, 2.115, 24.02], [1.088, 0.744, 22.551], [4.351, 8.018, 15.675], [8.089, 5.99, 22.549], [9.84, 7.399, 22.066], [6.336, 8.656, 23.648], [2.838, 10.128, 22.261], [8.458, 1.457, 17.337], [7.565, 4.726, 19.949], [9.447, 10.23, 14.616], [8.712, 5.237, 16.57], [7.252, 1.83, 18.156], [9.548, 3.988, 16.925], [6.953, 2.785, 13.56], [8.78, 2.741, 16.438], [7.066, 1.5, 14.264], [3.203, 7.064, 15.185], [6.546, 4.308, 19.168], [8.159, 10.775, 16.473], [2.314, 6.547, 16.206], [8.958, 6.483, 17.25], [9.738, 1.26, 18.188], [8.252, 10.128, 15.207], [10.0, 6.459, 18.171], [2.863, 6.178, 18.609], [7.308, 4.09, 14.329], [5.802, 5.622, 16.749], [10.92, 4.068, 16.475], [2.353, 7.893, 14.173], [6.087, 6.132, 12.203], [6.249, 6.168, 15.57]]}, "run_times": ["melt and quench of 2 cells with the learned potential PET-MAD, 64 runs (168 atoms): 2,124 to 6,098 s each on 4 vCPUs (AMD EPYC, Intel Xeon).", "r²SCAN relaxation, 128 runs (168 atoms): 118 to 1,279 s each on 16 vCPUs (AMD EPYC, Intel Xeon).", "HSE06 single point, 4 runs (168 atoms): 417 to 1,063 s each on 16 vCPUs (AMD EPYC, Intel Xeon)."]}